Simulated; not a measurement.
{"formula": "WOF4", "space_group": "P-1", "property": "relaxed structure and ground state", "method": {"name": "MS2", "program": "VASP 6.6.1", "in_general": "The crystal is relaxed with density functional theory in VASP, a plane-wave PAW code, using MS2, a meta-GGA functional, with spin. DFT starts from a learned potential's guess (PET-MAD or PET-OMat) where that lies near the starting structure, and from the starting structure too where the guess goes far. A few collinear magnetic orders are tried wherever a moment survives, and the relaxation keeps the starting symmetry unless such an order lowers it. All this is at 0 K, for perfectly ordered crystals, without zero-point energy, spin–orbit coupling, a Hubbard U or long-range dispersion forces. VASP gives the energies, forces and stresses, and our own optimiser moves the atoms and the cell, with the stress corrected for the finite cutoff. In our tests, runs on one structure settled in states up to 0.17 eV per atom apart, and volumes were up to 8% too small.", "caveats": ["The real crystal has rings of four W joined through F, with O and F mixed on outer sites. This is an ordered model of it, in P-1."]}, "structure": {"cell": {"a": 5.388, "b": 8.834, "c": 8.874, "alpha": 111.33, "beta": 92.29, "gamma": 92.26}, "sites": [["W", "2i", 0.0202, 0.1896, 0.2796], ["W", "2i", 0.2555, 0.7277, 0.2546], ["O", "2i", 0.1339, 0.166, 0.0996], ["O", "2i", 0.3614, 0.5451, 0.2328], ["F", "2i", 0.074, 0.327, 0.8185], ["F", "2i", 0.1036, 0.6077, 0.6651], ["F", "2i", 0.1316, 0.7855, 0.4687], ["F", "2i", 0.1038, 0.984, 0.2937], ["F", "2i", 0.2955, 0.2766, 0.4199], ["F", "2i", 0.297, 0.9058, 0.78], ["F", "2i", 0.3288, 0.7426, 0.06], ["F", "2i", 0.4745, 0.1335, 0.6428]], "relaxed_in": "MS2", "starting_structure": "a guess, made by exchanging O and F in an entry of the Crystallography Open Database", "before_relaxation": {"space_group": "P-1", "cell": {"a": 5.15, "b": 8.676, "c": 8.676, "alpha": 112.42, "beta": 93, "gamma": 93}, "sites": [["W", "2i", 0, 0.2059, 0.2941], ["W", "2i", 0.2649, 0.7368, 0.2368], ["O", "2i", 0.1081, 0.1684, 0.1078], ["O", "2i", 0.3448, 0.5554, 0.228], ["F", "2i", 0.0782, 0.3331, 0.8331], ["F", "2i", 0.1081, 0.6078, 0.6684], ["F", "2i", 0.1285, 0.7816, 0.4734], ["F", "2i", 0.1285, 0.9734, 0.2816], ["F", "2i", 0.3103, 0.2844, 0.4224], ["F", "2i", 0.3103, 0.9224, 0.7844], ["F", "2i", 0.3448, 0.728, 0.0554], ["F", "2i", 0.4419, 0.1355, 0.6355]]}}, "values": {"volume_Å3_per_atom": 16.35, "density_g_per_cm3": 4.67, "formation_energy_eV_per_atom": -2.496, "band_gap_eV": 4.81, "least_direct_gap_eV": 4.81, "magnetic_order": "none"}, "notes_on_the_results": {"notes": ["Relaxed WOF₄: space group P-1, 24 atoms in the primitive cell, 16.35 Å³ per atom, 4.67 g/cm³", "Neighbours: W1 and W2 have 1 O at 1.68 Å and 5 F (4 at 1.84 to 1.93 and 1 at 2.35 Å) [WOF₅ octahedron, uneven bonds, angles 78 to 102°]. O1 and O2 have 1 W at 1.68 Å. F1, F2, F5, F6, F7 and F8 have 1 W at 1.84 to 1.85 Å. F3 and F4 have 2 W (1 at 1.93 and 1 at 2.35 Å) (166 to 171° apart).", "The strongest bonds, judged by their lengths, form separate W₄O₄F₁₆ groups, and the shortest contact between those is F–F at 2.80 Å.", "DFT ends in this structure both from the starting structure and from a learned potential's guess.", "Formation energy: −2.496 eV per atom, from bcc W (space group Im-3m), O₂ molecules and F₂ molecules.", "Magnetism: no moments survive from a start with parallel spins.", "Band gap (MS2): 4.81 eV, direct, at the zone-boundary point k = (0.5, 0, 0). The conduction bands are as low at a point near k = (0.29, 0.2, 0.21), to within 0.01 eV. Here k is in the reciprocal axes of the conventional cell."]}, "run_times": {"this_calculation": ["The learned potential PET-MAD, first guess at the structure, which DFT may not use (24 atoms): 15 s on 4 vCPUs (AMD EPYC).", "VASP, MS2 single point, 2 runs (24 atoms, 16 k-points, spin-polarised, light settings): 3.6 to 9.6 min each on 16 vCPUs (Intel Xeon).", "The learned potential PET-OMat, finite-difference Hessian to precondition DFT's relaxation, 4 runs (24 atoms): 12 to 15 s each on 4 vCPUs (AMD EPYC), summing to 53 s.", "VASP, MS2 relaxation, 3 runs (24 atoms): from 10 min (12 k-points, 5 steps) to 36 min (12 k-points, 19 steps) on 16 vCPUs, summing to 73 min.", "VASP, MS2 relaxation (24 atoms, 54 k-points, 5 steps): 18 min on 32 vCPUs (AMD EPYC).", "VASP, MS2 single point with band energies (24 atoms, 30 k-points, bands at 144 k-points): 22 min on 16 vCPUs (Intel Xeon).", "Together these used 39 vCPU-hours."]}}